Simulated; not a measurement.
{"formula": "Ba2AgZn6Ga", "space_group": "C2/m", "property": "electric field gradients and quadrupole couplings", "method": {"name": "r²SCAN", "program": "dft", "known_error": "In our tests on 74 crystals, 83 quadrupole couplings of various elements lay typically 10% from the measured ones, and within 25% four times in five, though small ones can be far off."}, "notes": ["The gradients are for atoms at rest. Vzz is the tensor's principal value of largest size. A coupling is the size of eQVzz/h, for the isotope's tabulated quadrupole moment Q (Stone, IAEA, INDC(NDS)-0833, 2021). A site's number counts its element's sites in the structure's order."], "caution": "Some of these results are doubtful; see the notes after them.", "values": {"sites": {"Ba": {"Vzz_1e21_V_per_m2": -6.77, "asymmetry": 0.23, "isotope": "137Ba", "quadrupole_coupling_size_MHz": 38.6, "highest_NQR_line_MHz": 19.5}, "Ag": {"Vzz_1e21_V_per_m2": -8.1, "asymmetry": 0.62}, "Zn1": {"Vzz_1e21_V_per_m2": 3.28, "asymmetry": 0.72, "isotope": "67Zn", "quadrupole_coupling_size_MHz": 9.68, "highest_NQR_line_MHz": 2.68}, "Zn2": {"Vzz_1e21_V_per_m2": -1.94, "asymmetry": 0.46, "isotope": "67Zn", "quadrupole_coupling_size_MHz": 5.72, "highest_NQR_line_MHz": 1.65}, "Ga": {"Vzz_1e21_V_per_m2": 3.29, "asymmetry": 0.41, "Vzz_axis": "at 80° to its shortest bond (to Zn)", "isotope": "69Ga", "quadrupole_coupling_size_MHz": 13.6, "highest_NQR_line_MHz": 6.99}}}, "structure": {"cell": {"a": 13.337, "b": 5.155, "c": 9.043, "beta": 132.2}, "sites": [["Ba", "4i", 0.25, 0, 0.812], ["Ag", "2a", 0, 0, 0], ["Zn", "4i", 0.2497, 0, 0.4305], ["Zn", "8j", 0.033, 0.2491, 0.288], ["Ga", "2d", 0, 0.5, 0.5]], "relaxed_in": "r²SCAN", "starting_structure": "a calculated one from the Alexandria database"}, "ground_state": {"method": "r²SCAN", "program": "dft", "energy_above_hull_meV_per_atom": 88, "magnetic_order": "none"}, "notes_on_the_results": {"notes": ["By Löwdin's projections, Ga's p orbital along the axis of Vzz holds 0.97 electrons, and the two across it 1.05 each on average. These counts move charge from anions to cations, so they compare only between sites with like neighbours, and to about 0.03 electron. In our tests an imbalance of under 0.2 electron followed the gradient poorly.", "At Ba, Ag, Zn1 and Zn2, a coarser mesh of k-points may change the gradient by up to a quarter, or by 0.04 × 10²¹ V/m² where it is small.", "The remaining notes are on the crystal's structure and ground state.", "The crystal's relaxation moved far from the starting structure."]}, "run_times": {"this_property": ["r²SCAN single point with electric field gradients, 2 runs (10 atoms): 20 s (900 k-points) and 36 s (1,792 k-points) on 16 vCPUs (AMD EPYC).", "r²SCAN single point (10 atoms, 400 k-points): 30 s on 16 vCPUs (Intel Xeon).", "Together these used 23 vCPU-minutes."]}}